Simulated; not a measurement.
{"material": "GaN with Cr on 16.7% of the cation sites, stress-free", "series": ["GaN with 8 X on cation sites, in a cell of 48 formula units, stress-free: the element X changes", "GaN with n Cr on cation sites, in a cell of 48 formula units, stress-free: the number n changes"], "method": "Plane-wave PAW DFT in our DFT code, with static nuclei, in a neutral periodic cell of 48 formula units, Ga40Cr8N48. Structures were searched with the learned potential PET-MAD, which also proposed the steps, and relaxed on r²SCAN+rVV10's forces at the k-point (¼, ¼, ¼). Values in r²SCAN, PBEsol and LDA are each relaxed again in that functional, on its own lattice, and HSE06's are single points on the r²SCAN+rVV10 structures. Energies, gaps and charges are taken on four k-points that include Γ, after a search for lower electronic states, which also tries spin in the main method, and in the others if the gap is narrow. A gap is between the last filled and the first empty level there, a defect's included. The smooth cutoff is centred at 570 eV, or 510 eV in HSE06. The cell's size and c/a are free, and it keeps its hexagonal shape. The cations are in one fixed quasi-random arrangement. The moments of Cr start high and parallel, and there is no Hubbard U. The search for lower states seldom changes that order, though opposed moments can lie lower, and by unlike amounts in different structures. Coordinations are Hoppe's effective ones, with their weighted bond lengths. The dopants' and vacancies' sites aren't searched again in the reversed state, so it can differ in energy. Uniform reversal is a climbing elastic band on which the columns of atoms along c are held in step. The atoms are otherwise free. A barrier is its top over the starting state. That top wasn't tested for a second unstable direction, so a lower way may lie beside it. The polarisation is half the charge that a reversal moves along c, by Berry phases. Those phases, and the images' and the reversed state's energies, are at (¼, ¼, ¼). The steepest slope is the field along c at which the band's own path would run downhill throughout. Nothing is relaxed in a field, so it only estimates the intrinsic coercive field. Real films switch by nuclei and moving walls, at lower fields. The free path holds no atoms, and its barrier depends on the cell's size. It was searched with PET-MAD, on which its way between the saddles rests. The other methods have only the saddle that is highest in the main one.", "known_errors": ["The checks against measurements give mean differences, for r²SCAN+rVV10 unless another method is named. Our marks were set beforehand. A value's is in brackets, and changes between compositions or stresses have to be within 50% of their size, with 80% going the right way.", "The polarisation, against the remanent one of AlScN, AlBN, AlYN, AlGdN, GaScN and ZnMgO films: 7% off on 15 values (mark 10%); the changes are 37% off; 6 of 6 go the right way. This met our marks.", "The steepest slope of a uniform reversal's energy against its polarisation, in stress-free cells, against alloy films' coercive fields: 4.0 times as large on 9 values (mark 50%). This missed our marks. In clamped AlScN it's 6 times. Films switch by nuclei and moving walls.", "That slope's relative changes, against those of coercive fields: the changes are 39% off; 12 of 14 go the right way. This met our marks.", "Barriers have no measured values. Other dopants weren't checked, nor the effects of vacancies.", "VASP's r²SCAN+rVV10 differs by 1% on 6 barriers (of 228 meV per formula unit on average).", "In undoped crystals, on 24 barriers (of 409 meV per formula unit on average), the differences from the RPA are 3% for r²SCAN+rVV10, 4% for r²SCAN, 8% for PBEsol, 4% for LDA and 2% for HSE06.", "The free path is searched twice, the second time harder, and the lower sound one is kept. ", "Our DFT code warns that the Berry phases' mesh is coarse, but 2×2×4 k-points changed 7 polarisations by 0.2% at most.", "Another quasi-random arrangement of the dopants changed 12 uniform barriers by 4% on average, and 19 meV per formula unit at most."], "starting_state": {"r²SCAN+rVV10": {"a_A": 3.194, "c_A": 5.146, "c_over_a": 1.611, "mean_u": 0.3793, "least_and_most_buckling_of_a_column_A": [0.6, 0.64], "volume_per_cation_site_A3": 22.73, "by_element": {"Ga": {"coordination": 4.0, "bond_A": 1.945, "bader_charge_e": 1.66}, "Cr": {"coordination": 4.0, "bond_A": 1.956, "bader_charge_e": 1.57}, "N": {"coordination": 4.0, "bond_A": 1.947, "bader_charge_e": -1.65}}, "moment_muB": 24.0}, "gap_eV": {"r²SCAN+rVV10": 0.25, "HSE06": 1.35}}, "uniform_reversal": {"by the layered hexagonal structure": {"motion": "Each buckled layer flattens, and buckles the other way.", "barrier_meV_per_formula_unit": {"r²SCAN+rVV10": 335.7, "r²SCAN": 345.3, "PBEsol": 335.0, "LDA": 347.4, "HSE06": 327.1}, "polarisation_uC_per_cm2": {"r²SCAN": 129.8}, "no_polarisation": {"r²SCAN+rVV10": "The Berry phase's branch couldn't be followed from one image to the next.", "PBEsol": "The gap falls under 0.15 eV on this route.", "LDA": "The gap falls under 0.15 eV on this route."}, "steepest_slope_as_a_field_there_and_back_MV_per_cm": {"r²SCAN": [33.6, 33.2]}, "reversed_state's_energy_meV_per_formula_unit": {"r²SCAN+rVV10": 3.7, "r²SCAN": 3.7, "PBEsol": 4.3, "LDA": 4.4}, "r²SCAN+rVV10": {"images": {"energy_meV_per_formula_unit": [0.0, 6.1, 27.6, 65.4, 118.3, 183.8, 253.7, 311.2, 335.1, 316.0, 261.8, 192.3, 126.2, 71.9, 32.3, 9.5, 3.7], "largest_force_left_eV_per_A": 0.08}}, "top": {"r²SCAN+rVV10": {"a_A": 3.345, "c_A": 4.523, "c_over_a": 1.352, "mean_u": 0.5008, "least_and_most_buckling_of_a_column_A": [-0.01, 0.0], "volume_per_cation_site_A3": 21.92, "by_element": {"Ga": {"coordination": 3.9, "bond_A": 1.965, "bader_charge_e": 1.71}, "Cr": {"coordination": 4.7, "bond_A": 2.024, "bader_charge_e": 1.6}, "N": {"coordination": 4.0, "bond_A": 1.976, "bader_charge_e": -1.69}}, "moment_muB": 24.0}, "gap_eV": {"r²SCAN+rVV10": 0.51, "HSE06": 1.85}}}}, "lowest_free_path_found": {"search": "PET-MAD relaxed 10 paths, towards 1 reversed state. The one that was kept, by its r²SCAN+rVV10 top, began as the route by the layered hexagonal structure, taken by single columns. It has 22 high summits in PET-MAD, of which r²SCAN+rVV10 refined 3.", "barrier_meV_per_formula_unit": {"r²SCAN+rVV10": 120.1, "r²SCAN": 113.8, "PBEsol": 109.2, "LDA": 117.0, "HSE06": 106.1}, "r²SCAN+rVV10": {"barrier_eV_per_cell": 5.76, "barrier_over_the_lowest_uniform_one": 0.36, "columns_at_the_top": {"under a fifth of the way": 6, "on their way": 1, "over four fifths of the way": 17}}, "top": {"r²SCAN+rVV10": {"a_A": 3.206, "c_A": 5.234, "c_over_a": 1.632, "mean_u": 0.5587, "least_and_most_buckling_of_a_column_A": [-0.67, 0.66], "volume_per_cation_site_A3": 23.3, "by_element": {"Ga": {"coordination": 3.9, "bond_A": 1.942, "bader_charge_e": 1.66}, "Cr": {"coordination": 4.0, "bond_A": 1.955, "bader_charge_e": 1.57}, "N": {"coordination": 3.9, "bond_A": 1.944, "bader_charge_e": -1.65}}, "moment_muB": 24.0}, "gap_eV": {"r²SCAN+rVV10": 0.16, "HSE06": 1.52}}}, "changes": {"from": "GaN, stress-free", "the barrier to uniform reversal by the layered hexagonal structure, in meV per formula unit": {"r²SCAN+rVV10": -154.5, "r²SCAN": -150.1, "PBEsol": -133.1, "LDA": -139.6, "HSE06": -162.6, "methods_agree_on_the_sign": "yes"}, "the barrier on the lowest free path found, in meV per formula unit": {"r²SCAN+rVV10": -6.1, "r²SCAN": -6.2, "PBEsol": -9.3, "LDA": -9.6, "HSE06": -10.3, "methods_agree_on_the_sign": "yes"}}, "r²SCAN+rVV10_structure_at_the_top_by_the_layered_hexagonal_structure": {"cell_A": [[10.036, 0.0, 0.0], [0.0, 11.588, 0.0], [0.0, 0.0, 9.047]], "fractional_positions": {"Ga": "0.0053 0.9978 0.9683; 0.1659 0.2483 0.9683; 0.9996 0.1626 0.2175; 0.1613 0.4115 0.2252; 0.9973 0.9977 0.4707; 0.1619 0.2453 0.4709; 0.9970 0.1656 0.7216; 0.1584 0.4127 0.7143; 0.9983 0.4989 0.9757; 0.1716 0.7492 0.9689; 0.0072 0.6672 0.2199; 0.1693 0.9153 0.2256; 0.9926 0.4985 0.4637; 0.1696 0.7469 0.4700; 0.0020 0.6646 0.7193; 0.1674 0.9147 0.7135; 0.3326 0.0011 0.9684; 0.4949 0.2526 0.9622; 0.3328 0.1671 0.2272; 0.4928 0.4136 0.2243; 0.5020 0.2507 0.4772; 0.3323 0.1645 0.7124; 0.3273 0.5000 0.9675; 0.5026 0.7547 0.9718; 0.5041 0.9253 0.2182; 0.5073 0.7575 0.4674; 0.5060 0.9213 0.7207; 0.8324 0.2516 0.9742; 0.6651 0.1681 0.2129; 0.6748 0.0028 0.4697; 0.8325 0.2498 0.4648; 0.6681 0.1678 0.7264; 0.8294 0.4182 0.7210; 0.6604 0.5019 0.9719; 0.8391 0.7457 0.9771; 0.8377 0.9162 0.2122; 0.6633 0.5029 0.4679; 0.8370 0.7500 0.4618; 0.6717 0.6701 0.7202; 0.8367 0.9137 0.7269", "Cr": "0.3337 0.9977 0.4706; 0.4936 0.4204 0.7160; 0.3443 0.6651 0.2255; 0.3244 0.4966 0.4710; 0.3408 0.6656 0.7140; 0.6732 0.0014 0.9696; 0.8250 0.4167 0.2186; 0.6638 0.6684 0.2192", "N": "0.0037 0.9984 0.2167; 0.1642 0.2462 0.2189; 0.9962 0.1632 0.4720; 0.1532 0.4100 0.4716; 0.0013 0.9990 0.7231; 0.1649 0.2468 0.7212; 0.9979 0.1657 0.9680; 0.1650 0.4155 0.9682; 0.9974 0.5005 0.2185; 0.1730 0.7498 0.2213; 0.0024 0.6638 0.4707; 0.1602 0.9138 0.4705; 0.9943 0.4980 0.7219; 0.1685 0.7483 0.7184; 0.0057 0.6645 0.9693; 0.1719 0.9157 0.9690; 0.3342 0.0010 0.2351; 0.4986 0.2504 0.2222; 0.3338 0.1694 0.4711; 0.5005 0.4191 0.4863; 0.3344 0.9978 0.7047; 0.5003 0.2474 0.7181; 0.3319 0.1652 0.9691; 0.4919 0.4192 0.9560; 0.3269 0.4914 0.2366; 0.5017 0.7620 0.2178; 0.3441 0.6693 0.4698; 0.5120 0.9240 0.4720; 0.3229 0.5003 0.7026; 0.5100 0.7555 0.7222; 0.3381 0.6644 0.9696; 0.4974 0.9226 0.9679; 0.6729 0.0026 0.2041; 0.8353 0.2471 0.2189; 0.6679 0.1663 0.4689; 0.8265 0.4163 0.4553; 0.6742 0.0023 0.7359; 0.8325 0.2538 0.7210; 0.6613 0.1733 0.9711; 0.8284 0.4181 0.9850; 0.6554 0.5001 0.2175; 0.8408 0.7504 0.2214; 0.6691 0.6684 0.4561; 0.8335 0.9160 0.4696; 0.6678 0.5051 0.7234; 0.8367 0.7486 0.7185; 0.6682 0.6686 0.9844; 0.8415 0.9103 0.9703"}}, "run_times": ["one route's r²SCAN+rVV10 relaxations and elastic bands in our DFT code, with starts and steps from PET-MAD (96 atoms): 12,585 s on 8 vCPUs (AMD EPYC 9755).", "a search for paths with PET-MAD, and its r²SCAN+rVV10 saddles in our DFT code, 2 runs (96 atoms): 3,732 to 5,152 s each on 16 vCPUs (Intel Xeon 6975P-C).", "r²SCAN+rVV10 single points in our DFT code, with a search for lower electronic states and Bader charges (96 atoms): 2,490 s on 8 vCPUs (AMD EPYC 9755).", "the phases, bands and saddle relaxed again in r²SCAN, in our DFT code, with steps from PET-MAD (96 atoms): 2,846 s on 8 vCPUs (AMD EPYC 9755).", "r²SCAN single points in our DFT code, with a search for lower electronic states (96 atoms): 2,243 s on 8 vCPUs (AMD EPYC 9755).", "the phases, bands and saddle relaxed again in PBEsol, in our DFT code, with steps from PET-MAD (96 atoms): 8,164 s on 8 vCPUs (AMD EPYC 9755).", "PBEsol single points in our DFT code, with a search for lower electronic states (96 atoms): 844 s on 8 vCPUs (AMD EPYC 9755).", "the phases, bands and saddle relaxed again in LDA, in our DFT code, with steps from PET-MAD (96 atoms): 4,142 s on 8 vCPUs (AMD EPYC 9755).", "LDA single points in our DFT code, with a search for lower electronic states (96 atoms): 1,141 s on 8 vCPUs (AMD EPYC 9755).", "HSE06 single points in our DFT code, with a search for lower electronic states (96 atoms): 161 s on one H100.", "r²SCAN+rVV10 single points in our DFT code, with a search for lower electronic states and Berry phases (96 atoms): 3,765 s on 8 vCPUs (AMD EPYC 9755).", "r²SCAN single points in our DFT code, with a search for lower electronic states and Berry phases (96 atoms): 4,201 s on 8 vCPUs (AMD EPYC 9755).", "PBEsol single points in our DFT code, with a search for lower electronic states and Berry phases (96 atoms): 2,945 s on 8 vCPUs (AMD EPYC 9755).", "LDA single points in our DFT code, with a search for lower electronic states and Berry phases (96 atoms): 1,593 s on 8 vCPUs (AMD EPYC 9755)."]}